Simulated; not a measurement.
{"formula": "Co2Ni5Rh4", "space_group": "C2/m", "property": "magnetic ground state among collinear orders", "method": {"name": "r²SCAN", "program": "dft", "known_error": "On metals of V to Ni other than oxides and halides in our tests, it told rightly whether a magnet has a net moment or is an antiferromagnet in 82 of 96, made strong magnets' net moments 14% too large on average, and gave moments to 13 of 22 that have no magnetic order. Its competing phases and elements may have used any of our builds. Put on one zero, their energies agreed within 0.13 meV per atom in nine of ten, but about one magnetic run in fifty ended in another state."}, "notes": ["The moments are spins alone, and a site's is that within a sphere whose radius is about 0.4 of its atom's shortest bond.", "A label such as Ni1 counts that element's sites, in the structure's order.", "Moments that are too large can reverse the polarisation's sign, as they do in iron.", "r²SCAN puts the magnetic metals Cr, Fe and Co too low in energy beside many of their compounds, so one that has been made can seem unstable, most of all where that element is among its competing phases.", "In our tests r²SCAN made most magnetic metals' net moments too large, a few by over half. A weak moment can be several times too large, and even a large one may not be real."], "caution": "Some of these results are doubtful; see the notes after them.", "values": {"magnetic_order": "ferromagnetic", "kind_of_order_is_decided_in_this_method": true, "net_moment_μB_per_formula_unit": 11.65, "magnetisation_T": 1.03, "site_moments_μB": {"Co": 2.11, "Ni1": 0.95, "Ni2": 0.95, "Ni3": 0.92, "Rh1": 0.87, "Rh2": 0.85}, "spin_polarisation_at_fermi_level_percent": -55, "list_of_orders": [{"order": "parallel spins", "energy_meV_per_magnetic_atom": 0}, {"order": "spins opposed in none of the Co–Ni3 pairs at 2.48 Å and all of the Ni3–Ni3 pairs at 2.49 Å (0.5 to 0.9 μB on Ni and 0.2 to 0.7 μB on Rh)", "energy_meV_per_magnetic_atom": 78}, {"order": "spins opposed in half of the Co–Ni3 pairs at 2.48 Å and none of the Ni3–Ni3 pairs at 2.49 Å", "energy_meV_per_magnetic_atom": 100}]}, "structure": {"cell": {"a": 16.834, "b": 2.598, "c": 6.283, "beta": 106.08}, "sites": [["Co", "4i", 0.2731, 0, 0.1801], ["Ni", "2a", 0, 0, 0], ["Ni", "4i", 0.0936, 0, 0.734], ["Ni", "4i", 0.1847, 0, 0.4699], ["Rh", "4i", 0.3591, 0, 0.9044], ["Rh", "4i", 0.4529, 0, 0.6329]], "relaxed_in": "r²SCAN", "starting_structure": "a calculated one from the Alexandria database"}, "ground_state": {"method": "r²SCAN", "program": "dft", "energy_above_hull_meV_per_atom": 38}, "notes_on_the_results": {"notes": ["By their coarse meshes of k-points, the list's energies can be several meV off.", "The polarisation is averaged over about 0.1 eV, and is negative since it favours the minority spin.", "This is the lowest state found from 51 collinear starts. The list's distances and energies, per Co or Ni atom, are from rougher runs with fewer k-points, on the structure relaxed from parallel spins. With the two compared states relaxed and with the full k-points, the best other state lies 75 meV per Co or Ni atom higher. The list leaves out further states, from +150 up.", "The ground state leaves out spin–orbit coupling, which is strong on Rh, and can change or remove the moments, and with them the order and any gap."]}}